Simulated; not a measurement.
{"title": "On amorphous GaF₃, SiCl₄ hands one Cl to one Ga atom, and leaves with one of the surface's halogen atoms", "sort": "barrier of a ligand exchange", "process": "A model of a step in thermal atomic layer etching. Materials and reagents are varied systematically, so this pair needn't be a known or workable etch.", "equation": "F* + SiCl₄ → Cl* + SiFCl₃", "notation": "A star marks what is bound to the surface. Each gas is the one written molecule, though some would condense or form dimers, as those of Al and Ga do strongly.", "surface": "amorphous GaF₃. The reacting atom is one of the top Ga atoms, chosen for its low coordination. It starts with 5 F as neighbours, of which 1 F is terminal. Only paths that hand the ligand to that atom were searched.", "series": [{"series": "On fluorides and fluorinated surfaces, SiCl₄ hands one Cl to a metal atom, and leaves with one of the surface's halogen atoms", "what_changes": "the surface", "here": "amorphous GaF₃"}, {"series": "On surfaces of GaF₃, SiCl₄ hands one Cl to a metal atom, and leaves with one of the surface's halogen atoms", "what_changes": "the face or the site", "here": "amorphous GaF₃"}, {"series": "On amorphous GaF₃, a reagent hands one Cl to one Ga atom, and leaves with one of the surface's halogen atoms", "what_changes": "the reagent", "here": "SiCl₄"}, {"series": "On amorphous GaF₃, MCl₄ hands one Cl to one Ga atom, and leaves with one of the surface's halogen atoms", "what_changes": "the central atom M", "here": "Si"}, {"series": "On amorphous GaF₃, a compound of Si hands one Cl to one Ga atom, and leaves with one of the surface's halogen atoms", "what_changes": "the ligands that stay", "here": "SiCl₄"}, {"series": "On amorphous GaF₃, SiL₄ hands one L to one Ga atom, and leaves with one of the surface's halogen atoms", "what_changes": "the ligand L", "here": "Cl"}], "method": {"slab": "The slab is the lowest of 16 melts that were quenched within about 25 ps by the learned potential PET-MAD with D3(BJ). Both its sides were relaxed in r²SCAN+rVV10 before its lowest atoms were held. For this record DFT relaxed all but the 37 held atoms of the slab's 96 (Ga₂₄F₇₂), in a periodic cell of 11.80 by 11.80 Å at 90° (1.39 nm²) that is 25 Å high.", "dft": "Plane-wave PAW DFT, with a cutoff of 570 eV (around which the plane waves fade out), the Γ point alone, Gaussian smearing of 0.02 eV and a dipole correction. Each gas is one molecule in a box, at the same cutoff. Structures were converged on r²SCAN+rVV10's own forces, to 0.03 eV/Å unless a doubt says otherwise, by our optimiser, in which a learned potential only chooses the next point. Each energy is then a single point with a search for lower electronic states, magnetic ones included. The values in HSE06-D3(BJ), rev-vdW-DF2, RPBE and ωB97M-V are such single points on r²SCAN+rVV10's structures, and not those methods' own minima or saddles. RPBE has no dispersion term, so can put a state that dispersion binds, as it does a large adsorbed molecule, far too high.", "search": "Paths were searched with the potential PET-MAD (PET-MAD-S 1.6, learned from r²SCAN without spin), with D3(BJ) added. From 60 choices of reacting atoms it relaxed 224 poses with the bonds half made, tried to climb from 37 of them to saddles, and drove the bonds from 20 other starts, and found 30 paths, repeats included. The choices were of these sorts: Si goes to a terminal F of the same Ga atom; Si goes to a bridging F of the same Ga atom; Si goes to a bridging F that isn't bonded to that Ga atom; Si goes to a terminal F that isn't bonded to that Ga atom. 2 of the lowest paths were then tried in DFT. The record gives one that runs downhill from the gas if there is one, and otherwise the lowest, preferring those without side reactions. Each saddle has a negative curvature in DFT, and was followed down on both sides. A lower path, or another reaction altogether, may exist. Any barrier between the gas and the path's start wasn't searched for in DFT. Where a path's products lie above its saddle, it was ranked mostly by their energy in the potential. The potential also searched for deeper bound states, from about 30 starts in which the ligand had already passed. In r²SCAN+rVV10, none had a rise to the products over 0.1 eV above the path's largest.", "zero_point_terms": "They are harmonic, from the vibrations of 11 atoms at and around the reacting bonds, with all the others held.", "warnings": "The optimiser's points go through the program's interface for dynamics, which can warn of a trajectory's energy whenever the search jumps to an unrelated structure. A real change of electronic state at a given structure shows against its single point, and is then listed as a doubt."}, "known_errors": ["This sort missed our check against the temperatures at which chlorosilanes begin to exchange Cl for F on fluoride powders, which tests only an order. Over 14 cases, the path's highest point over the free reagent in r²SCAN+rVV10 put 16 of 22 like pairs (73%) in the measured order, where the mark was 75% and chance gives 50%. No other reagent or sort of surface was tested. Si(CH₃)₄, which doesn't react, lay above SiCl₄ on 5 of the 5 fluorides that have both values, where the mark was 5 of 6. No single step's measured barrier was found.", "A search with twice the effort and another seed led DFT to a highest saddle or a product over 0.1 eV lower in 8 of 28 repeated cases (by up to 1.19 eV), and to another sort of outcome in 3. On bare oxides alone, it found a lower one in 4 of 7. A finer k-mesh changed 14 cases' energies by 0.003 eV on average (0.4% of their mean size), and by at most 0.01.", "Molecules and crystals passed our check of the changes between like cases, against measured or tabulated enthalpies, which include the vibrations that these energies lack. r²SCAN+rVV10's mean errors, with their shares of the enthalpies' mean size, were 0.17 eV (5%) for 19 sublimations of halides, 0.10 eV (9%) for 13 gaseous dimers and adducts, 0.31 eV (33%) for 9 gas reactions that each exchange two to four F for Cl (half of it from InF₃ alone) and 0.33 eV (35%) for 4 reactions that form gaseous acetylacetonates. In the first two groups its values mostly lie above the enthalpies. On r²SCAN+rVV10's structures the four shares were 4, 8, 50 and 52% in HSE06-D3(BJ); 11, 10, 39 and 46% in rev-vdW-DF2; 43, 42, 41 and 53% in RPBE; 4, 5, 35 and 24% in ωB97M-V.", "Energies are electronic ones, extrapolated to no smearing, with no zero-point, thermal or entropy terms and no spin–orbit coupling. They hold for this slab and coverage, and the slab's size wasn't varied for this case."], "doubts": ["An amorphous surface has many unlike sites, and this is one site of one small model."], "reacting_bonds": {"site_and_mechanism": "Si goes to a terminal F of the same Ga atom", "bonds_to_form": ["Cl101–Ga78", "Si97–F61"], "bonds_to_break": ["Si97–Cl101"], "bonds_free_to_break_or_stay": ["F61–Ga78"]}, "outcome": "One saddle was found on the path. The step's largest rise is from the path's end to the products apart.", "values": [{"quantity": "barrier", "definition": "The energy of the saddle less that of the adsorbed complex. The path itself starts 0.21 eV above the latter, and no barrier between those two was calculated.", "eV": {"r²SCAN+rVV10": 0.38, "HSE06-D3(BJ)": 0.53, "rev-vdW-DF2": 0.42, "ωB97M-V": 0.42}, "zero_point_term_to_add_eV": {"r²SCAN+rVV10": 0.0}}, {"quantity": "saddle's energy from the gas", "definition": "The energy of the saddle less that of the reactants apart. It's negative where the saddle lies below the gas's level.", "eV": {"r²SCAN+rVV10": -0.14, "HSE06-D3(BJ)": -0.05, "rev-vdW-DF2": -0.01, "RPBE": 0.73, "ωB97M-V": -0.1}, "agreement": "The slab's 4 methods with dispersion agree on the sign, and span 0.13 eV, or 93% of r²SCAN+rVV10's value. RPBE, without dispersion, has the opposite sign to r²SCAN+rVV10.", "zero_point_term_to_add_eV": {"r²SCAN+rVV10": 0.01}}, {"quantity": "reverse barrier", "definition": "The energy of the saddle less that of the path's end.", "eV": {"r²SCAN+rVV10": 1.2, "HSE06-D3(BJ)": 1.31, "rev-vdW-DF2": 1.19, "RPBE": 1.33, "ωB97M-V": 1.26}, "agreement": "The slab's 4 methods with dispersion span 0.12 eV, or 10% of r²SCAN+rVV10's value.", "zero_point_term_to_add_eV": {"r²SCAN+rVV10": -0.01}}, {"quantity": "largest rise", "definition": "Each method's own largest rise from one state to a later one, between the reactants and the products, among the states that it calculated. In r²SCAN+rVV10 it's from the path's end to the products apart.", "eV": {"HSE06-D3(BJ)": 0.53, "rev-vdW-DF2": 0.42, "RPBE": 0.73, "ωB97M-V": 0.43}, "zero_point_term_to_add_eV": {"r²SCAN+rVV10": -0.01}}, {"quantity": "adsorption energy", "definition": "The energy of the adsorbed complex less that of the reactants apart. It's negative where the gas binds, before it reacts. Only places near the reacting sites were searched.", "eV": {"r²SCAN+rVV10": -0.52, "HSE06-D3(BJ)": -0.58, "rev-vdW-DF2": -0.43, "RPBE": 0.3, "ωB97M-V": -0.52}, "agreement": "The slab's 4 methods with dispersion agree on the sign, and span 0.15 eV, or 29% of r²SCAN+rVV10's value. RPBE, without dispersion, has the opposite sign to r²SCAN+rVV10.", "zero_point_term_to_add_eV": {"r²SCAN+rVV10": 0.01}}, {"quantity": "reaction energy", "definition": "The energy of the products apart less that of the reactants apart. It's negative where the step releases energy. The surface after was relaxed from this path's end, and may not be in its lowest form.", "eV": {"r²SCAN+rVV10": -0.9, "HSE06-D3(BJ)": -0.89, "rev-vdW-DF2": -0.86, "RPBE": -0.79, "ωB97M-V": -0.92}, "agreement": "The slab's 4 methods with dispersion agree on the sign, and span 0.06 eV, or 7% of r²SCAN+rVV10's value. RPBE, without dispersion, has the same sign as r²SCAN+rVV10.", "zero_point_term_to_add_eV": {"r²SCAN+rVV10": 0.01}}, {"quantity": "reaction energy before anything leaves", "definition": "The energy of the path's end less that of the reactants apart.", "eV": {"r²SCAN+rVV10": -1.34, "HSE06-D3(BJ)": -1.36, "rev-vdW-DF2": -1.21, "RPBE": -0.6, "ωB97M-V": -1.36}, "agreement": "The slab's 4 methods with dispersion agree on the sign, and span 0.15 eV, or 11% of r²SCAN+rVV10's value. RPBE, without dispersion, has the same sign as r²SCAN+rVV10.", "zero_point_term_to_add_eV": {"r²SCAN+rVV10": 0.02}}, {"quantity": "desorption energy of what leaves", "definition": "The energy of the products apart less that of the path's end. It includes the surface's relaxation afterwards, and no barrier to it was searched for.", "eV": {"HSE06-D3(BJ)": 0.47, "rev-vdW-DF2": 0.35, "RPBE": -0.19, "ωB97M-V": 0.43}, "zero_point_term_to_add_eV": {"r²SCAN+rVV10": -0.01}}], "rate_constants": {"about": "log₁₀ of rates in s⁻¹ over one saddle at one site, by harmonic transition-state theory. Each takes its method's energies, and r²SCAN+rVV10's quantum vibrations of the atoms that the zero-point terms cover, with those under 50 cm⁻¹ raised to that. The spread is that of the methods with dispersion. It isn't the whole error, since tunnelling, other paths, anharmonic motion and the other atoms' entropy are left out. None is given where a barrier is too low for the theory, or from a molecule that the method binds by under 3kT. They haven't been checked against measurements, and aren't rates of growth or etching.", "tables": [{"of": "From the gas over the saddle. It's for a free site and an ideal gas at 1 Torr, and holds while adsorbed molecules mostly desorb again. None is given where they would mostly fill the site.", "rates": [{"celsius": 150, "log10_per_second": {"r²SCAN+rVV10": 1.4, "HSE06-D3(BJ)": 0.4, "rev-vdW-DF2": 0.0, "RPBE": -8.9, "ωB97M-V": 1.0}, "spread_in_decades": 1.4}, {"celsius": 250, "log10_per_second": {"r²SCAN+rVV10": 1.3, "HSE06-D3(BJ)": 0.5, "rev-vdW-DF2": 0.1, "RPBE": -7.1, "ωB97M-V": 0.9}, "spread_in_decades": 1.2}, {"celsius": 350, "log10_per_second": {"r²SCAN+rVV10": 1.2, "HSE06-D3(BJ)": 0.5, "rev-vdW-DF2": 0.2, "RPBE": -5.8, "ωB97M-V": 0.9}, "spread_in_decades": 1.0}]}, {"of": "From the adsorbed complex over the saddle. The molecule can desorb instead, so this doesn't rank gases by how readily they react.", "rates": [{"celsius": 150, "log10_per_second": {"r²SCAN+rVV10": 6.8, "HSE06-D3(BJ)": 5.1, "rev-vdW-DF2": 6.4, "RPBE": null, "ωB97M-V": 6.3}, "spread_in_decades": 1.7}, {"celsius": 250, "log10_per_second": {"r²SCAN+rVV10": 7.7, "HSE06-D3(BJ)": 6.3, "rev-vdW-DF2": 7.4, "RPBE": null, "ωB97M-V": 7.3}, "spread_in_decades": 1.4}, {"celsius": 350, "log10_per_second": {"r²SCAN+rVV10": 8.3, "HSE06-D3(BJ)": 7.1, "rev-vdW-DF2": 8.0, "RPBE": null, "ωB97M-V": 7.9}, "spread_in_decades": 1.2}]}, {"of": "Backwards from the path's end over the saddle. The molecule can desorb instead, so this doesn't rank gases by how readily they react.", "rates": [{"celsius": 150, "log10_per_second": {"r²SCAN+rVV10": -3.1, "HSE06-D3(BJ)": -4.3, "rev-vdW-DF2": -2.9, "RPBE": null, "ωB97M-V": -3.7}, "spread_in_decades": 1.4}, {"celsius": 250, "log10_per_second": {"r²SCAN+rVV10": -0.4, "HSE06-D3(BJ)": -1.4, "rev-vdW-DF2": -0.3, "RPBE": null, "ωB97M-V": -0.9}, "spread_in_decades": 1.1}, {"celsius": 350, "log10_per_second": {"r²SCAN+rVV10": 1.5, "HSE06-D3(BJ)": 0.6, "rev-vdW-DF2": 1.6, "RPBE": null, "ωB97M-V": 1.0}, "spread_in_decades": 1.0}]}]}, "states": {"about": "All of these are r²SCAN+rVV10's, unless a key names another method. An atom's number is its place in the cell, and a bonded neighbour is any atom within about 1.3 times the sum of the covalent radii, which at a saddle can be a mere contact. Energies count from the surface before the step, with any arriving gas far away. An imaginary wavenumber is from DFT's curvature along a direction that the optimiser's model gave, so its size is a lower limit. A slab's gap and edges are those of the whole thin slab at its k-points, surface states and underside included, so they aren't the material's own. Where a molecule has no bound empty level, its LUMO is a state of its box. The dipole is the whole cell's, and is positive where its positive end is on top.", "in_order": [{"state": "the surface before the step", "is": "a minimum", "lengths_Å": {"F61–Ga78": 1.71}, "bonded_neighbours_Å": {"F61": "Ga78 1.71", "Ga78": "F61 1.71, F7 1.83, F3 1.85, F26 1.97, F21 2.09"}, "bader_charges_e": {"F61": -0.69, "Ga78": 2.18}, "gap_eV": {"r²SCAN+rVV10": 4.3, "HSE06-D3(BJ)": 5.83}, "band_edges_from_the_vacuum_eV": {"r²SCAN+rVV10": {"highest_filled": -9.67, "lowest_empty": -5.37}, "HSE06-D3(BJ)": {"highest_filled": -10.86, "lowest_empty": -5.03}}, "dipole_e_Å": -0.21}, {"state": "the arriving gas", "is": "a molecule of SiCl₄", "lengths_Å": {"Si97–Cl101": 2.02}, "bonded_neighbours_Å": {"Si97": "Cl101 2.02, Cl98 2.02, Cl99 2.02, Cl100 2.02", "Cl101": "Si97 2.02"}, "bader_charges_e": {"Si97": 3.03, "Cl101": -0.76}, "homo_lumo_gap_eV": {"r²SCAN+rVV10": 7.08, "HSE06-D3(BJ)": 7.89}}, {"state": "the adsorbed complex", "is": "a minimum off the path, the lowest that was found with the gas whole, which may lie at another site", "energy_eV": -0.52, "lengths_Å": {"Si97–Cl101": 2.02, "Cl100–F23": 3.21, "Cl100–F56": 3.21}, "bonded_neighbours_Å": {"F23": "Ga75 1.87, Ga86 1.89", "F56": "Ga75 1.88, Ga91 1.95", "Si97": "Cl98 2.01, Cl99 2.01, Cl101 2.02, Cl100 2.04", "Cl100": "Si97 2.04", "Cl101": "Si97 2.02"}, "bader_charges_e": {"F23": -0.75, "F56": -0.75, "Si97": 3.03, "Cl100": -0.75, "Cl101": -0.75, "sum over the atoms from the gas": 0.04}, "gap_eV": {"r²SCAN+rVV10": 3.47, "HSE06-D3(BJ)": 4.49}, "dipole_e_Å": -0.06}, {"state": "the path's start", "is": "a minimum", "energy_eV": -0.3, "lengths_Å": {"Cl101–Ga78": 2.67, "Si97–F61": 3.06, "Si97–Cl101": 2.08, "F61–Ga78": 1.74}}, {"state": "the saddle", "is": "a saddle", "energy_eV": -0.14, "lengths_Å": {"Cl101–Ga78": 2.36, "Si97–F61": 2.13, "Si97–Cl101": 2.18, "F61–Ga78": 1.82}, "angles_deg": {"Si97–Cl101–Ga78": 93, "F61–Ga78–Cl101": 78, "Cl101–Si97–F61": 76, "Ga78–F61–Si97": 112}, "imaginary_wavenumber_per_cm": 72, "bonded_neighbours_Å": {"F61": "Ga78 1.82, Si97 2.13", "Ga78": "F61 1.82, F7 1.86, F3 1.88, F26 1.98, F21 2.06, Cl101 2.36", "Si97": "Cl100 2.02, Cl98 2.02, Cl99 2.06, Cl101 2.18, F61 2.13", "Cl101": "Si97 2.18, Ga78 2.36"}, "bader_charges_e": {"F61": -0.77, "Ga78": 2.15, "Si97": 3.02, "Cl101": -0.65}, "gap_eV": {"r²SCAN+rVV10": 3.43, "HSE06-D3(BJ)": 4.47}, "dipole_e_Å": 0.11}, {"state": "the path's end", "is": "a minimum", "energy_eV": -1.34, "lengths_Å": {"Cl101–Ga78": 2.09, "Si97–F61": 1.58, "Si97–Cl101": 4.26, "F61–Ga78": 5.29}, "bonded_neighbours_Å": {"F61": "Si97 1.58", "Ga78": "F7 1.83, F3 1.85, F26 1.98, F21 2.14, Cl101 2.09", "Si97": "F61 1.58, Cl99 2.01, Cl98 2.01, Cl100 2.01", "Cl101": "Ga78 2.09"}, "bader_charges_e": {"F61": -0.86, "Ga78": 2.03, "Si97": 3.14, "Cl101": -0.51}, "gap_eV": {"r²SCAN+rVV10": 3.7, "HSE06-D3(BJ)": 4.72}, "dipole_e_Å": 0.08}, {"state": "the surface after the step", "is": "a minimum", "lengths_Å": {"Cl101–Ga78": 2.08}, "bonded_neighbours_Å": {"Ga78": "F7 1.83, F3 1.85, F26 1.99, F21 2.14, Cl101 2.08", "Cl101": "Ga78 2.08"}, "bader_charges_e": {"Ga78": 2.02, "Cl101": -0.51}, "gap_eV": {"r²SCAN+rVV10": 3.97, "HSE06-D3(BJ)": 5.04}, "band_edges_from_the_vacuum_eV": {"r²SCAN+rVV10": {"highest_filled": -9.16, "lowest_empty": -5.18}, "HSE06-D3(BJ)": {"highest_filled": -9.87, "lowest_empty": -4.83}}, "dipole_e_Å": -0.06}, {"state": "the leaving gas", "is": "a molecule of SiCl₃F", "lengths_Å": {"Si97–F61": 1.57}, "bonded_neighbours_Å": {"F61": "Si97 1.57", "Si97": "F61 1.57, Cl98 2.01, Cl99 2.01, Cl100 2.01"}, "bader_charges_e": {"F61": -0.86, "Si97": 3.14}, "homo_lumo_gap_eV": {"r²SCAN+rVV10": 7.47, "HSE06-D3(BJ)": 8.19}}]}, "structures": {"about": "Positions in Å of the reacting groups and the atoms that hold them, with the vacuum along +z. The minima and saddles are r²SCAN+rVV10's. The slab is periodic in its plane, so two bonded atoms may be printed a cell apart.", "the path's start": "F3 10.78 13.17 14.35; F7 8.57 12.66 12.53; F21 9.52 10.92 14.25; F26 8.58 14.86 14.02; F61 7.42 12.48 15.07; Ga78 8.93 12.93 14.33; Si97 7.61 13.91 17.76; Cl98 6.46 15.09 16.63; Cl99 8.04 14.83 19.51; Cl100 6.78 12.12 18.12; Cl101 9.47 13.66 16.85", "the saddle": "F3 10.79 13.18 14.35; F7 8.57 12.66 12.54; F21 9.48 10.93 14.25; F26 8.52 14.82 14.06; F61 7.23 12.44 14.86; Ga78 8.92 12.90 14.35; Si97 6.88 12.80 16.93; Cl98 5.70 14.29 16.22; Cl99 6.91 13.19 18.95; Cl100 6.23 10.89 16.87; Cl101 9.02 13.13 16.70", "the path's end": "F3 10.82 13.20 14.41; F7 8.50 12.63 12.63; F21 9.54 10.92 14.23; F26 8.64 14.90 13.98; F61 3.87 12.14 15.42; Ga78 8.98 12.98 14.36; Si97 3.61 13.06 16.67; Cl98 4.17 14.93 16.18; Cl99 4.69 12.36 18.21; Cl100 1.64 12.99 17.08; Cl101 7.81 12.73 16.06"}, "run_times": ["search for a molecule's low forms with the learned potential OrbMol-v2, 2 runs (5 atoms): 13 to 18 s each on 8 vCPUs (AMD EPYC).", "search for the step's paths with the learned potential PET-MAD and D3(BJ) (101 atoms): 5,430 s on 16 vCPUs (AMD EPYC).", "r²SCAN+rVV10 relaxation, with the learned potential PET-MAD choosing the steps, 12 runs (96 to 101 atoms): 39 to 136 s each on 16 vCPUs (AMD EPYC, AMD EPYC 9755, Intel Xeon).", "r²SCAN+rVV10 single point, with a search for lower electronic states, 15 runs (96 to 101 atoms): 49 to 171 s each on 16 vCPUs (AMD EPYC, AMD EPYC 9755, Intel Xeon).", "r²SCAN+rVV10 relaxation of a molecule in the DFT code, with the learned potential PET-MAD choosing the steps, 3 runs (5 atoms): 16 to 32 s each on 8 vCPUs (AMD EPYC, AMD EPYC 9755).", "r²SCAN+rVV10 single point of a molecule in the DFT code, with a search for lower electronic states, 5 runs (5 atoms): 22 to 50 s each on 8 vCPUs (AMD EPYC, AMD EPYC 9755).", "r²SCAN+rVV10 search for saddles and their ends in the DFT code, with the learned potential PET-MAD choosing the steps (101 atoms): 674 s on 16 vCPUs (AMD EPYC).", "rev-vdW-DF2 single point of a molecule in the DFT code, with a search for lower electronic states, 4 runs (5 atoms): 15 to 27 s each on 8 vCPUs (AMD EPYC, AMD EPYC 9755).", "RPBE single point of a molecule in the DFT code, with a search for lower electronic states, 4 runs (5 atoms): 8 to 15 s each on 8 vCPUs (AMD EPYC, AMD EPYC 9755).", "HSE06-D3(BJ) single point of a molecule in the DFT code, with a search for lower electronic states, 4 runs (5 atoms): 16 to 32 s each on 8 vCPUs (AMD EPYC, AMD EPYC 9755).", "ωB97M-V single point of a molecule in the DFT code, with a search for lower electronic states, 4 runs (5 atoms): 55 to 136 s each on 8 vCPUs (AMD EPYC, AMD EPYC 9755).", "rev-vdW-DF2 single point, with a search for lower electronic states, 3 runs (96 atoms): 26 to 139 s each on 16 vCPUs (AMD EPYC, Intel Xeon).", "RPBE single point, with a search for lower electronic states, 3 runs (96 atoms): 73 to 78 s each on 16 vCPUs (Intel Xeon).", "HSE06-D3(BJ) single point, with a search for lower electronic states, 3 runs (96 atoms): 13 to 21 s each on one H100.", "ωB97M-V single point, with a search for lower electronic states, 3 runs (96 atoms): 25 to 44 s each on one H100.", "rev-vdW-DF2 single points on 4 structures in the DFT code, with a search for lower electronic states (101 atoms): 139 s on 16 vCPUs (AMD EPYC).", "RPBE single points on 4 structures in the DFT code, with a search for lower electronic states (101 atoms): 153 s on 16 vCPUs (Intel Xeon 6975P-C).", "HSE06-D3(BJ) single points on 4 structures in the DFT code, with a search for lower electronic states (101 atoms): 65 s on one H100.", "ωB97M-V single points on 4 structures in the DFT code, with a search for lower electronic states (101 atoms): 116 s on one H100.", "r²SCAN+rVV10 force constants by finite differences in the DFT code, 5 runs (96 to 101 atoms): 226 to 982 s each on 16 vCPUs (AMD EPYC, AMD EPYC 9755).", "r²SCAN+rVV10 force constants by finite differences in the DFT code, 2 runs (5 atoms): 74 to 105 s each on 8 vCPUs (AMD EPYC).", "search for bound states with the learned potential PET-MAD and D3(BJ) (101 atoms): 281 s on 16 vCPUs (AMD EPYC).", "search for low forms with the learned potential PET-MAD and D3(BJ) (96 atoms): 728 s on 16 vCPUs (Intel Xeon).", "r²SCAN+rVV10 relaxation of a molecule in the DFT code, with the learned potential OrbMol-v2 choosing the steps, 2 runs (5 atoms): 16 to 17 s each on 16 vCPUs (AMD EPYC)."]}